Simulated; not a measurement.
{"formula": "Pd", "space_group": "Fm-3m", "property": "the elastic constants, and the bulk, shear and Young's moduli, in a hybrid", "method": {"name": "small strains in a hybrid, starting from the crystal as relaxed in HSEsol", "program": "dft", "run_in": "HSEsol", "in_general": "The crystal is strained slightly along each independent direction, in the hybrid that relaxed it and its own magnetic order. Each cell's atoms are relaxed on a coarse k-mesh, and r²SCAN's change of stress on a fine one corrects for that, except in a magnetic or correlated insulator, or where a strain nearly closes r²SCAN's gap. The moduli are Hill's means at 0 K. The DFT code relaxes the crystal and each strained cell's atoms, and gives the stresses. Our own scripts combine them and fit the constants.", "caveats": ["Those differ slightly, which adds to the error of any difference between the runs, and can by itself fail a check."]}, "caution": "Some of these results are doubtful; see the notes after them.", "structure": {"cell": {"a": 3.868}, "sites": [["Pd", "4a", 0, 0, 0]], "relaxed_in": "HSEsol", "starting_structure": "a measured one from the Crystallography Open Database"}, "values": {"bulk_modulus_in_GPa": null, "shear_modulus_in_GPa": null, "Young's_modulus_in_GPa": null}, "notes_on_the_results": {"notes": ["There are no reliable elastic constants in HSEsol. A strained cell lies 1.8 meV per atom lower than it would if its stress were linear in the strain, so the stresses give no reliable elastic constants. That can happen where a strain lets an open shell's orbitals or spins settle into another state, or where the crystal is near an instability.", "A linear fit to the stresses all the same gives, in GPa, C₁₁ = 273, C₁₂ = 170, C₄₄ = 65.9 (atoms relaxed under strains of about 2%). Hill's mean of those gives a bulk modulus of 204 GPa and a shear modulus of 59.7 GPa. These numbers may be far off, and don't count as results."]}, "run_times": {"this_calculation": ["r²SCAN relaxation in a fixed cell for the elastic constants (1 atom, 30×30×30 k-mesh, spin-polarised, 1 step): 17 s on 4 vCPUs (Intel Xeon).", "r²SCAN relaxation in a fixed cell for the elastic constants, 2 runs (1 atom, 30×30×30 k-mesh, spin-polarised, 1 step): 19 to 22 s each on 16 vCPUs (AMD EPYC).", "HSEsol relaxation in a fixed cell for the elastic constants, 3 runs (1 atom, 14×14×14 k-mesh, spin-polarised, 1 step): 46 s to 2.2 min each on 16 vCPUs (AMD EPYC), summing to 4.7 min.", "r²SCAN single point for the elastic constants, 10 runs (1 atom, spin-polarised): from 5 s (14×14×14 k-mesh) to 20 s (16×16×16 k-mesh) on 4 vCPUs (Intel Xeon), summing to 1.8 min.", "r²SCAN single point for the elastic constants, 3 runs (1 atom, 30×30×30 k-mesh, spin-polarised): 16 to 69 s each on 4 vCPUs (Intel Xeon), summing to 2.5 min.", "HSEsol single point for the elastic constants, 2 runs (1 atom, 16×16×16 k-mesh, spin-polarised): 3.8 to 4.0 min each on 16 vCPUs.", "Together these used 3.8 vCPU-hours."]}}